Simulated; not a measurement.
{"material": "amorphous Si₂₇Sb₈As₇Se₅₈", "nominal_atomic_percent": {"As": 7.0, "Sb": 8.0, "Se": 58.0, "Si": 27.0}, "how_its_cells_were_made": "A learned potential (a NEP) cooled 6 melts of about 100 atoms (starting temperature 1200 K) at 0.7 K/ps, under 0.3 GPa, and another, PET-MAD, annealed them. VASP, in r²SCAN+rVV10 without spin, then relaxed each glass's atoms and volume at 0 K. The melts were cooled under a load, which was chosen to bring six trial glasses near their measured densities. So fast a quench leaves more disorder than a real glass has, and the composition may really crystallise or unmix.", "cells": 6, "density": {"method": "The volume that VASP's r²SCAN+rVV10 gave after the learned potential's quench.", "known_error": "It was about 4% under the measured density in 32 chalcogenide glasses and films.", "g_per_cm3": 3.73}, "thermal_conductivity": {"method": "Calculated by the harmonic theory of Allen and Feldman, in r²SCAN+rVV10 without spin, by our plane-wave PAW DFT code. That relaxed each cell's atoms again at its volume, to 0.003 eV/Å, and found its force constants by perturbation theory, at 300 eV and Γ. They were interpolated to 4×4×4 wavevectors, with the long-ranged forces of the Born charges. Those forces are left out in cell 1, where the filled and empty levels at that k-point, which may be a defect's, lie within 0.5 eV, and the levels there are smeared by 0.05 eV. A mode's diffusivity sums its couplings to the others by the heat flux, and we gave that sum's delta function a Gaussian's standard deviation of 0.47 to 0.49 meV, which is four spacings of the lower half of the modes. The modes have Bose–Einstein statistics, and the structure is frozen at every temperature. Anharmonicity, the long free paths of sound waves, any electrons' heat and a film's interfaces are left out.", "known_error": "It usually reads low, and it failed its check on changes. For about 35 chalcogenide glasses and films at room temperature, it gave a median of about 0.75 of the measured value, and 0.6 to 1.15 for eight in ten. Most bulk selenides read about 0.7, as did Ge₂Sb₂Te₅, the best-measured film, while one laboratory's films and two Te-rich glasses mostly read high. It followed the changes among bulk Ge–Ga–Se glasses, but among like tellurides it did worse than assuming none. Other temperatures are unchecked, and many such glasses soften or crystallise below 600 K.", "numerical_tests": "In tests on about ten chalcogenide cells, another k-point moved the value at 300 K by up to 4%, and the recommended 500 eV by about 1% at most. Leaving out the Born charges' forces lowered it by 2 to 6%. VASP's force constants, with our own sum, gave 7% more in one cell. Twice the atoms moved GeSe₂'s by −1 ± 3%.", "at_300_k_w_per_m_k": 0.15, "its_standard_error_over_the_cells": 0.002, "by_cell_at_300_k_w_per_m_k": {"1": 0.144, "2": 0.15, "3": 0.155, "4": 0.153, "5": 0.148, "6": 0.151}, "thermal_diffusivity_at_300_k_mm2_per_s": 0.122, "by_temperature_w_per_m_k": {"100 K": 0.127, "150 K": 0.138, "200 K": 0.144, "250 K": 0.148, "300 K": 0.15, "400 K": 0.153, "500 K": 0.154, "600 K": 0.155}}, "minimum_thermal_conductivity": {"method": "Cahill and Pohl's formula, for comparison, with the speeds of sound from Voigt's averages of VASP's r²SCAN+rVV10 elastic constants. For those a learned potential proposed how the ions follow a strain.", "known_error": "It reads high. For about 35 chalcogenides, the value at 300 K was a median 1.3 times the measured one, and 1.1 to 2.1 for eight in ten. Such cells' Young's moduli average about 14% under the measured ones, so the speeds are probably a little low.", "longitudinal_and_transverse_speeds_km_per_s": [2.43, 1.32], "at_300_k_w_per_m_k": 0.29, "at_high_temperature_w_per_m_k": 0.29}, "thermodynamics": {"method": "Our harmonic sums over the same r²SCAN+rVV10 modes of our DFT code, at constant volume.", "known_error": "They weren't checked against measurements. They leave out anharmonicity, expansion, the glass transition and the configurational entropy.", "heat_capacity_j_per_g_k": {"100 K": 0.216, "150 K": 0.266, "200 K": 0.297, "250 K": 0.317, "300 K": 0.329, "400 K": 0.343, "500 K": 0.351, "600 K": 0.355}, "vibrational_entropy_at_300_k_j_per_k_and_mole_of_atoms": 36.1, "zero_point_energy_mev_per_atom": 36.5}, "vibrations": {"method": "Our sums over the same harmonic r²SCAN+rVV10 modes and Allen–Feldman diffusivities of our DFT code, with the cells pooled. A participation ratio is 1 where all atoms share a mode's energy equally.", "known_error": "They weren't checked against measurements. In four cells of various glasses, VASP's wavenumbers agreed within about 5 cm⁻¹ (root mean square). So small a cell describes the lowest band poorly, and overstates a localised mode's participation ratio.", "columns": ["per cent of the modes", "their mean diffusivity in mm²/s", "per cent of the conductivity at 300 K", "their mean participation ratio at Γ", "per cent of the infrared intensity at Γ, by the Born charges of cells 2, 3, 4, 5 and 6"], "by_wavenumber_per_cm": {"0 to 50": [13.1, 0.337, 39.9, 0.37, 0.4], "50 to 100": [21.2, 0.172, 32.8, 0.38, 2.0], "100 to 150": [16.7, 0.09, 13.3, 0.33, 2.0], "150 to 200": [8.7, 0.042, 3.1, 0.17, 4.5], "200 to 250": [12.6, 0.022, 2.3, 0.12, 5.5], "250 to 300": [1.6, 0.005, 0.1, 0.05, 2.6], "300 to 350": [3.5, 0.012, 0.3, 0.05, 9.2], "350 to 400": [6.2, 0.07, 3.0, 0.11, 39.2], "400 to 450": [8.9, 0.062, 3.6, 0.12, 23.7], "450 to 500": [6.3, 0.04, 1.5, 0.1, 10.0], "500 to 550": [1.1, 0.003, 0.0, 0.03, 0.7], "550 to 600": [0.1, 0.002, 0.0, 0.02, 0.3]}}, "dielectric_response": {"method": "Perturbation theory in r²SCAN+rVV10 by our DFT code, on one shifted k-point, with the ions' part from the harmonic modes at Γ. One soft mode can dominate that part in a cell, so these are medians over cells 2, 3, 4, 5 and 6.", "known_error": "These weren't checked against measurements, and defect levels in a quenched cell's gap can inflate them. In 99 chalcogenide cells the electronic constant was a median 6% above that of a method in VASP, and the static one 9%.", "electronic_dielectric_constant": 6.03, "static_dielectric_constant": 8.26, "mean_born_charges_e": {"As": 0.08, "Sb": 1.68, "Se": -1.28, "Si": 2.15}}, "run_times": ["r²SCAN+rVV10 relaxation, perturbation theory and Allen–Feldman sums in our DFT code (96 atoms): 1,265 s on 16 vCPUs (AMD EPYC).", "r²SCAN+rVV10 relaxation, perturbation theory with a field and Allen–Feldman sums in our DFT code, 5 runs (99 to 101 atoms): 850 to 1,042 s each on 16 vCPUs (AMD EPYC)."]}